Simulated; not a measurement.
{"formula": "Li2HfBr6", "space_group": "P-31m", "property": "relaxed structure and formation energy", "method": {"name": "r²SCAN+rVV10", "program": "dft", "known_error": "On layered crystals in our tests, it missed measured formation enthalpies by 0.08 eV per atom and volumes by 1.9% on average. Its competing phases and elements may have used any of our builds. Put on one zero, their energies agreed within 0.13 meV per atom in nine of ten, but about one magnetic run in fifty ended in another state."}, "notes": ["A learned potential took the relaxation's first steps, and DFT finished it. No distortion of lower symmetry was looked for, except any that an order of spins or orbitals brings, so the crystal may be unstable against one.", "The values with spin–orbit coupling rest on a further run, with no atom moved. All the others leave it out.", "The hull is built from a list of measured and predicted phases of these elements, in the same method. Most of those were relaxed by a learned potential and then loosely by DFT, which in a few left the potential's cell as it was.", "In our tests the cohesive energies of 22 transition metals missed by 0.4 eV per atom on average, and a compound carries its elements' errors in proportion.", "The formation energy is relative to bcc Li, hcp Hf and solid Br₂.", "The gap of a halide in r²SCAN+rVV10 is typically 25 to 35% too narrow, by our tests.", "With spin–orbit coupling a gap in r²SCAN+rVV10 is usually too narrow, so it needn't be nearer the real one than the gap without."], "values": {"formation_energy_eV_per_atom": -1.673, "energy_above_hull_meV_per_atom": 0, "cohesive_energy_eV_per_atom": 3.76, "band_gap_eV": 3.58, "gap_is_direct": false, "least_direct_gap_eV": 3.66, "density_g_per_cm3": 4.69, "volume_Å3_per_atom": 26.45, "magnetic_order": "none", "formation_energy_with_spin_orbit_eV_per_atom": -1.67, "band_gap_with_spin_orbit_eV": 3.38, "least_direct_gap_with_spin_orbit_eV": 3.47, "dimensions_of_bonding": 2, "is_polar": false, "nearest_neighbours_Å": {"Hf–Br": 2.61, "Li–Br": 2.71}, "neighbours": {"Li": "6 Br at 2.71 Å [LiBr₆ octahedron]", "Hf": "6 Br at 2.61 Å [HfBr₆ octahedron]", "Br": "1 Hf at 2.61 Å and 2 Li at 2.71 Å"}, "shortest_distances_of_other_pairs_Å": {"Li–Li": 3.83, "Li–Hf": 3.83}, "lowest_mixture_of_other_formulas": [{"formula": "HfBr4", "space_group": "P2/c", "share_of_atoms": 0.556, "formation_energy_eV_per_atom": -1.57, "structure_is_by_analogy": true}, {"formula": "LiBr", "space_group": "Fm-3m", "share_of_atoms": 0.444, "formation_energy_eV_per_atom": -1.736, "structure_is_from": "the Materials Project"}], "energy_above_that_mixture_meV_per_atom": -30}, "structure": {"cell": {"a": 6.632, "c": 6.248}, "sites": [["Li", "2c", "1/3", "2/3", 0], ["Hf", "1a", 0, 0, 0], ["Br", "6k", 0.322, 0, 0.2414]], "relaxed_in": "r²SCAN+rVV10", "before_relaxation": {"source": "a calculated one, made by putting other elements into a structure from the Materials Project or the Crystallography Open Database and relaxing it with the learned potential PET-OMat", "space_group": "P-31m", "cell": {"a": 6.772, "c": 6.701}, "sites": [["Li", "2c", "1/3", "2/3", 0], ["Hf", "1a", 0, 0, 0], ["Br", "6k", 0.3177, 0, 0.2248]]}}, "notes_on_the_results": {"notes": ["Through its 6 Br, Li shares edges with 3 Li and 3 Hf. Through its 6 Br, Hf shares edges with 6 Li.", "The strongest bonds, judged by their lengths, form layers, and the shortest contact between those is Br–Br at 3.87 Å.", "Another structure of this formula, one built by analogy with a form of Li₂UBr₆, in space group P-31c, lies 1 meV per atom below the crystal, which counts as a tie, and has nearly the same volume.", "No moments survive from a start with parallel spins.", "The band gap is indirect, from Γ to a point near k = (0.43, 0.14, 0.33). The least direct gap lies at Γ. Here k is in the reciprocal axes of the conventional cell."]}, "run_times": {"relaxation_and_ground_state": ["r²SCAN+rVV10 single point, 2 runs (9 atoms): 4 s (36 k-points) and 7 s (4×4×4 k-mesh, spin-polarised) on 4 vCPUs.", "r²SCAN+rVV10 relaxation, 2 runs (9 atoms): 7 s (4×4×4 k-mesh, 6 steps) and 8 s (192 k-points, 2 steps) on 4 vCPUs.", "r²SCAN+rVV10 single point with band energies, 2 runs (9 atoms, 4×4×4 k-mesh): 6 s (bands at 62 k-points) and 6 s (bands at 22 k-points) on 4 vCPUs.", "r²SCAN+rVV10+SOC single point with band energies (9 atoms, 36 k-points, bands at 10 k-points): 14 s on 4 vCPUs (Intel Xeon Platinum 8488C).", "r²SCAN+rVV10+SOC single point with band energies (9 atoms, 36 k-points, with a search for the band edges over many further k-points): 6 s on 16 vCPUs (AMD EPYC).", "Together these used 5.1 vCPU-minutes."]}}